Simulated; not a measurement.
{"title": "First ligand exchange, on hydroxylated monoclinic ZrO₂(001), with 7.5 bridging OH per nm²: TiCl₄ binds at O–H and loses Cl as HCl", "sort": "first ligand exchange", "process": "Steps of this sort occur in a precursor's half-cycle of atomic layer deposition. These molecules and this surface are one of many combinations that were calculated for comparison, and need not be a working process.", "equation": "O–H* + TiCl₄ → O–TiCl₃* + HCl", "notation": "A star marks what is bound to the surface.", "surface": "hydroxylated monoclinic ZrO₂(001), with 7.5 bridging OH per nm²", "molecules": ["TiCl₄, titanium tetrachloride", "HCl, hydrogen chloride"], "series": [{"series": "on several surfaces: TiCl₄ binds at X–H and loses Cl as HCl", "what_changes": "the surface", "here": "hydroxylated monoclinic ZrO₂(001), with 7.5 bridging OH per nm²"}, {"series": "on hydroxylated monoclinic ZrO₂(001), with 7.5 bridging OH per nm²: MCl₄ binds at O–H and loses Cl as HCl", "what_changes": "the central atom M", "here": "Ti"}, {"series": "on hydroxylated monoclinic ZrO₂(001), with 7.5 bridging OH per nm²: TiL₄ binds at O–H and loses L as HL", "what_changes": "the ligand L", "here": "Cl"}], "method": {"slab": "The slab was cut from the bulk crystal, with 4 trilayers, of which the lowest is held. Water was split on it, at places that were sought with the learned potential PET-MAD and ranked in r²SCAN+rVV10. Its back has the same ending, which is held too. The cell has r²SCAN+rVV10's own lattice constants. For this record DFT relaxed all but the 36 held atoms of the slab's 120 (Zr₃₂H₁₆O₇₂), in a periodic cell of 10.26 by 10.46 Å at 90° (1.07 nm²) that is 27.5 Å high. Any DFT that went into making the slab beforehand, as for its lattice constants, was done in our DFT code, another plane-wave PAW code.", "dft": "Plane-wave PAW DFT in VASP 6.6.1, with a cutoff of 500 eV, the Γ point alone, Gaussian smearing of 0.01 eV and a dipole correction. Each gas is one molecule in a box, at the same cutoff. The PAW datasets are VASP's Cl_h, H_GW, O_GW_new, Ti_sv_GW and Zr_sv_GW, whose projectors are applied in real space on slabs. Structures were converged on r²SCAN+rVV10's own forces, to 0.03 eV/Å unless a doubt says otherwise, by our optimiser, in which a learned potential only chooses the next point. Each energy is then a single point from a fresh start, with its total moment held at a whole number. Where a closed shell on a slab had orbitals that polarise easily, or a narrow gap, a start with opposed moments was tried too, and a triplet if that won, if the gap was narrow or, in r²SCAN+rVV10, if one atom had filled and empty levels close together. A molecule with a small gap was tried at other total moments. Other methods began from r²SCAN+rVV10's moments, and on a slab kept an open shell's total. The lowest state is given, and that search can miss a lower one. The values in HSE06-D3(BJ), rev-vdW-DF2 and RPBE are such single points on r²SCAN+rVV10's structures, and not those methods' own minima or saddles. RPBE has no dispersion term, so can put a state that dispersion binds, as it does a large adsorbed molecule, far too high. Short launches in RPBE start each run, seed its spins, and print the charges of r²SCAN+rVV10's orbitals, which they then hold still. Their energies and forces, of which VASP can warn, aren't used.", "search": "Paths were searched with the potential PET-MAD (PET-MAD-S 1.6, learned from r²SCAN without spin), with D3(BJ) added. From 28 choices of reacting atoms it relaxed 197 poses with the bonds half made, tried to climb from 32 of them to saddles, and drove the bonds from 20 other starts, and found 15 paths, repeats included. The choices were of these sorts: at an OH bonded to two Zr, with that group's own hydrogen; at an OH bonded to two Zr, with the proton of a neighbour, an OH bonded to two Zr; at an O atom bonded to two Zr, with the proton of a neighbour, an OH bonded to two Zr; at an OH bonded to two Zr, with that group's own hydrogen, from a start that also touches an OH bonded to two Zr; at an OH bonded to two Zr, with that group's own hydrogen, from a start that also touches an O atom bonded to two Zr. A second learned potential made 153 further searches for saddles and relaxed 200 poses of the adsorbed gas. The path that is given began as the second potential's proposal. 4 of the lowest paths were then tried in DFT. Each saddle has a negative curvature in DFT, and was followed down on both sides. A lower path, or another reaction altogether, may exist. Any barrier between the gas and the path's start wasn't searched for in DFT.", "zero_point_terms": "They are harmonic, from the vibrations of 9 atoms at and around the reacting bonds, with all the others held. Each is for r²SCAN+rVV10's own states, and needn't suit a method whose value is between others. DFT's are from central differences of 0.03 Å, which soften the turning of an X–H, so that a free H₂'s or HF's reads up to about 200i cm⁻¹. "}, "known_errors": ["This sort of step missed our check against measurements. Against 4 measured apparent activation energies, of silanes with silica's OH and of water with Al–CH₃, with zero-point terms added, r²SCAN+rVV10 was off by 0.27 eV on average (31% of their mean size), and too low in 2. On the same structures the error was 0.26 eV (30%) in HSE06-D3(BJ), 0.28 eV (33%) in rev-vdW-DF2, 0.48 eV (56%) in RPBE. Of 5 differences over 0.3 eV between those cases, r²SCAN+rVV10 had the right sign in 3, and was off by 0.45 eV (55%) on average. One reference was measured in supercritical CO₂, and one is our slope through two measured rates. No barrier of a metal precursor, or on a nitride, was checked. As a rough test of energies, one molecule's ligand exchanges in r²SCAN+rVV10 released this share of a whole cycle's measured heat, which includes the film's condensation: 72% for Al₂O₃. These checks, and any counts of repeated searches, are from calculations in our DFT code, another code. On our DFT code's structures for 81 cases, VASP's barriers and energies differed from that code's by a mean 0.016 eV in r²SCAN+rVV10 (1.4% of their mean size), by 0.009 eV or less in HSE06-D3(BJ) and RPBE (under 1%), and by 0.031 eV in rev-vdW-DF2 (3%). In the 38 quickest of 64 cases that were repeated whole, r²SCAN+rVV10's values differed by a median 0.013 eV (1%). But three of those searches ended with another path or site, and had values up to fourfold, or 1.5 eV, apart.", "In 97 random steps of this kind, searched with one potential, a second search with twice the tries found a path more than 0.1 eV lower, or one with no barrier, in 16, where barriers averaged 0.9 eV. Three slower ones hadn't ended, and neither search can find a mechanism that wasn't among its routes.", "In our DFT code, a finer k-mesh moved barriers and reaction energies by under 0.01 eV on average (under 1%), and by 0.17 eV at most.", "Energies are electronic ones, extrapolated to no smearing, with no zero-point, thermal or entropy terms and no spin–orbit coupling. They hold for this slab and coverage, and the slab's size wasn't varied for this case."], "reacting_bonds": {"site_and_mechanism": "at an OH bonded to two Zr, with that group's own hydrogen", "bonds_to_form": ["H117–Cl122", "Ti121–O114"], "bonds_to_break": ["O114–H117"], "bonds_free_to_break_or_stay": ["Ti121–Cl122"]}, "outcome": "Two saddles were found on the path.", "values": [{"quantity": "barrier", "definition": "The energy of saddle 1 less that of the path's start. It's the path's largest rise from a minimum to a later saddle.", "eV": {"r²SCAN+rVV10": 1.31, "HSE06-D3(BJ)": 1.33, "rev-vdW-DF2": 1.2, "RPBE": 1.21}, "agreement": "The slab's 3 methods with dispersion span 0.13 eV, or 10% of r²SCAN+rVV10's value.", "zero_point_term_to_add_eV": {"r²SCAN+rVV10": -0.11}}, {"quantity": "saddle's energy from the gas", "definition": "The energy of saddle 1 less that of the reactants apart. It's negative where the saddle lies below the gas's level.", "eV": {"r²SCAN+rVV10": -0.84, "HSE06-D3(BJ)": -1.08, "rev-vdW-DF2": -0.59, "RPBE": 1.2}, "agreement": "The slab's 3 methods with dispersion agree on the sign, and span 0.49 eV, or 58% of r²SCAN+rVV10's value. RPBE, without dispersion, has the opposite sign to r²SCAN+rVV10.", "zero_point_term_to_add_eV": {"r²SCAN+rVV10": -0.07}}, {"quantity": "reverse barrier, out of an earlier well", "definition": "The energy of saddle 1 less that of intermediate 1. It's the largest such rise on the way back from the path's end. Intermediate 1 comes before the step's own change is complete, and from the path's end back to it the largest rise is only 0.04 eV in r²SCAN+rVV10.", "eV": {"r²SCAN+rVV10": 1.31, "HSE06-D3(BJ)": 1.36, "rev-vdW-DF2": 1.18, "RPBE": 1.03}, "agreement": "The slab's 3 methods with dispersion span 0.18 eV, or 14% of r²SCAN+rVV10's value.", "zero_point_term_to_add_eV": {"r²SCAN+rVV10": -0.11}}, {"quantity": "adsorption energy", "definition": "The energy of the path's start less that of the reactants apart. It's negative where the gas binds, before it reacts. Places near the reacting sites were searched, and DFT also began from the lowest pose of a separate search over the whole face.", "eV": {"r²SCAN+rVV10": -2.15, "HSE06-D3(BJ)": -2.41, "rev-vdW-DF2": -1.79, "RPBE": -0.01}, "agreement": "The slab's 3 methods with dispersion agree on the sign, and span 0.62 eV, or 29% of r²SCAN+rVV10's value.", "zero_point_term_to_add_eV": {"r²SCAN+rVV10": 0.04}}, {"quantity": "reaction energy", "definition": "The energy of the products apart less that of the reactants apart. It's negative where the step releases energy. The surface after was relaxed from this path's end, and may not be in its lowest form.", "eV": {"r²SCAN+rVV10": -1.28, "HSE06-D3(BJ)": -1.57, "rev-vdW-DF2": -1.03, "RPBE": 0.4}, "agreement": "The slab's 3 methods with dispersion agree on the sign, and span 0.54 eV, or 42% of r²SCAN+rVV10's value. RPBE, without dispersion, has the opposite sign to r²SCAN+rVV10.", "zero_point_term_to_add_eV": {"r²SCAN+rVV10": -0.1}}, {"quantity": "reaction energy to the lowest product found", "definition": "The same equation's energy, to the lowest product of a separate search over sites and conformers, which a learned potential proposed and DFT relaxed. No path to that product was calculated. This case's series take this value. Its route or site, before it relaxed: at an OH bonded to two Zr, with that group's own hydrogen. In it O103 is bonded to Ti121, Zr94 and Zr99; Ti121 is bonded to O103, O105, O114, Cl124, Cl125 and Cl122.", "eV": {"r²SCAN+rVV10": -1.59, "HSE06-D3(BJ)": -1.86, "rev-vdW-DF2": -1.34, "RPBE": -0.1}, "agreement": "The slab's 3 methods with dispersion agree on the sign, and span 0.52 eV, or 33% of r²SCAN+rVV10's value. RPBE, without dispersion, has the same sign as r²SCAN+rVV10."}, {"quantity": "reaction energy before anything leaves", "definition": "The energy of the path's end less that of the reactants apart.", "eV": {"r²SCAN+rVV10": -1.89, "HSE06-D3(BJ)": -2.16, "rev-vdW-DF2": -1.56, "RPBE": 0.45}, "agreement": "The slab's 3 methods with dispersion agree on the sign, and span 0.60 eV, or 32% of r²SCAN+rVV10's value. RPBE, without dispersion, has the opposite sign to r²SCAN+rVV10.", "zero_point_term_to_add_eV": {"r²SCAN+rVV10": -0.06}}, {"quantity": "desorption energy of what leaves", "definition": "The energy of the products apart less that of the path's end. It includes the surface's relaxation afterwards, and no barrier to it was searched for.", "eV": {"r²SCAN+rVV10": 0.61, "HSE06-D3(BJ)": 0.59, "rev-vdW-DF2": 0.54, "RPBE": -0.05}, "agreement": "The slab's 3 methods with dispersion agree on the sign, and span 0.07 eV, or 11% of r²SCAN+rVV10's value. RPBE, without dispersion, has the opposite sign to r²SCAN+rVV10.", "zero_point_term_to_add_eV": {"r²SCAN+rVV10": -0.05}}], "rate_constants": {"about": "log₁₀ of rates in s⁻¹ over one saddle at one site, by harmonic transition-state theory. Each takes its method's energies, and r²SCAN+rVV10's quantum vibrations of the atoms that the zero-point terms cover, with those under 50 cm⁻¹ raised to that. The spread is that of the methods with dispersion. It isn't the whole error, since tunnelling, other paths, anharmonic motion and the other atoms' entropy are left out. None is given where a barrier is too low for the theory, or from a molecule that the method binds by under 3kT. They haven't been checked against measurements, and aren't rates of growth or etching.", "tables": [{"of": "From the path's start over saddle 1. The molecule can desorb instead, so this doesn't rank gases by how readily they react.", "rates": [{"celsius": 100, "log10_per_second": {"r²SCAN+rVV10": -3.9, "HSE06-D3(BJ)": -4.1, "rev-vdW-DF2": -2.4, "RPBE": null}, "spread_in_decades": 1.7}, {"celsius": 200, "log10_per_second": {"r²SCAN+rVV10": -0.4, "HSE06-D3(BJ)": -0.7, "rev-vdW-DF2": 0.7, "RPBE": null}, "spread_in_decades": 1.4}, {"celsius": 300, "log10_per_second": {"r²SCAN+rVV10": 1.8, "HSE06-D3(BJ)": 1.6, "rev-vdW-DF2": 2.7, "RPBE": null}, "spread_in_decades": 1.1}, {"celsius": 400, "log10_per_second": {"r²SCAN+rVV10": 3.3, "HSE06-D3(BJ)": 3.2, "rev-vdW-DF2": 4.2, "RPBE": null}, "spread_in_decades": 1.0}]}, {"of": "Backwards from intermediate 1 over saddle 1.", "rates": [{"celsius": 100, "log10_per_second": {"r²SCAN+rVV10": -3.8, "HSE06-D3(BJ)": -4.3, "rev-vdW-DF2": -2.0, "RPBE": null}, "spread_in_decades": 2.3}, {"celsius": 200, "log10_per_second": {"r²SCAN+rVV10": -0.3, "HSE06-D3(BJ)": -0.7, "rev-vdW-DF2": 1.1, "RPBE": null}, "spread_in_decades": 1.8}, {"celsius": 300, "log10_per_second": {"r²SCAN+rVV10": 1.9, "HSE06-D3(BJ)": 1.6, "rev-vdW-DF2": 3.1, "RPBE": null}, "spread_in_decades": 1.5}, {"celsius": 400, "log10_per_second": {"r²SCAN+rVV10": 3.5, "HSE06-D3(BJ)": 3.2, "rev-vdW-DF2": 4.5, "RPBE": null}, "spread_in_decades": 1.3}]}]}, "notes": ["HSE06-D3(BJ)'s exact exchange is on VASP's coarser grid (PRECFOCK = Fast). "], "states": {"about": "All of these are r²SCAN+rVV10's, unless a key names another method. An atom's number is its place in the cell, and a bonded neighbour is any atom within about 1.3 times the sum of the covalent radii, which at a saddle can be a mere contact. Energies count from the surface before the step, with any arriving gas far away. An imaginary wavenumber is from DFT's curvature along a direction that the optimiser's model gave, so its size is roughly a lower limit. Stiff vibrations are the harmonic ones above 1300 cm⁻¹, of the atoms around the reacting bonds alone. A slab's gap and edges are those of the whole thin slab at its k-points, surface states and underside included, so they aren't the material's own. Where a molecule has no bound empty level, its LUMO is a state of its box. The dipole is the whole cell's, and is positive where its positive end is on top. Bader's charges are from VASP's smooth valence density, in basins that critic2 found, and in tests lay up to 0.23 e from those of our DFT code (about 6% of Si's, and 10% of H's). ", "in_order": [{"state": "the surface before the step", "is": "a minimum", "lengths_Å": {"O114–H117": 0.96}, "stiff_vibrations_per_cm": [3810], "bonded_neighbours_Å": {"O114": "H117 0.96, Zr97 2.16, Zr94 2.22", "H117": "O114 0.96"}, "bader_charges_e": {"O114": -1.32, "H117": 0.64}, "gap_eV": {"r²SCAN+rVV10": 4.39, "HSE06-D3(BJ)": 5.52}, "band_edges_from_the_vacuum_eV": {"r²SCAN+rVV10": {"highest_filled": -7.1, "lowest_empty": -2.71}, "HSE06-D3(BJ)": {"highest_filled": -7.86, "lowest_empty": -2.35}}, "dipole_e_Å": -0.02}, {"state": "the arriving gas", "is": "a molecule of TiCl₄", "lengths_Å": {"Ti121–Cl122": 2.17}, "bonded_neighbours_Å": {"Ti121": "Cl125 2.17, Cl124 2.17, Cl122 2.17, Cl123 2.17", "Cl122": "Ti121 2.17"}, "bader_charges_e": {"Ti121": 2.01, "Cl122": -0.5}, "homo_lumo_gap_eV": {"r²SCAN+rVV10": 4.08, "HSE06-D3(BJ)": 5.12}}, {"state": "the path's start", "is": "a minimum", "energy_eV": -2.15, "lengths_Å": {"H117–Cl122": 3.15, "Ti121–O114": 2.28, "O114–H117": 0.97, "Ti121–Cl122": 2.42}, "stiff_vibrations_per_cm": [3714], "bonded_neighbours_Å": {"O114": "H117 0.97, Ti121 2.28, Zr97 2.28, Zr94 2.38", "H117": "O114 0.97", "Ti121": "O105 1.90, O114 2.28, Cl125 2.23, Cl124 2.24, Cl123 2.39, Cl122 2.42", "Cl122": "Ti121 2.42, Zr97 2.70"}, "bader_charges_e": {"O114": -1.34, "H117": 0.65, "Ti121": 2.16, "Cl122": -0.63, "sum over the atoms from the gas": -0.2}, "gap_eV": {"r²SCAN+rVV10": 2.83, "HSE06-D3(BJ)": 4.05}, "dipole_e_Å": -0.53, "other_bonds_since_the_reactants": "Zr97–Cl122, Zr99–Cl123 and O105–Ti121 formed"}, {"state": "saddle 1", "is": "a saddle", "energy_eV": -0.84, "lengths_Å": {"H117–Cl122": 1.6, "Ti121–O114": 2.0, "O114–H117": 1.13, "Ti121–Cl122": 2.98}, "angles_deg": {"O114–H117–Cl122": 152, "Ti121–Cl122–H117": 52, "H117–O114–Ti121": 94, "Cl122–Ti121–O114": 61}, "stiff_vibrations_per_cm": [1466], "bonded_neighbours_Å": {"O114": "H117 1.13, Ti121 2.00, Zr97 2.18, Zr94 2.25", "H117": "O114 1.13, Cl122 1.60", "Ti121": "O105 1.98, O114 2.00, O103 2.32, Cl124 2.22, Cl125 2.30, Cl123 2.45", "Cl122": "H117 1.60"}, "bader_charges_e": {"O114": -1.29, "H117": 0.58, "Ti121": 2.17, "Cl122": -0.62}, "gap_eV": {"r²SCAN+rVV10": 2.18, "HSE06-D3(BJ)": 3.24}, "dipole_e_Å": -0.96, "other_bonds_since_the_reactants": "Zr99–Cl123, O103–Ti121 and O105–Ti121 formed"}, {"state": "intermediate 1", "is": "a minimum", "energy_eV": -2.15, "lengths_Å": {"H117–Cl122": 2.27, "Ti121–O114": 2.03, "O114–H117": 0.99, "Ti121–Cl122": 4.83}, "stiff_vibrations_per_cm": [3267], "bonded_neighbours_Å": {"O114": "H117 0.99, Ti121 2.03, Zr97 2.27, Zr94 2.38", "H117": "O114 0.99", "Ti121": "O105 1.91, O114 2.03, O103 2.18, Cl124 2.20, Cl125 2.30, Cl123 2.35", "Cl122": "Zr98 2.58"}, "bader_charges_e": {"O114": -1.33, "H117": 0.67, "Ti121": 2.19, "Cl122": -0.71}, "gap_eV": {"r²SCAN+rVV10": 2.35, "HSE06-D3(BJ)": 3.43}, "dipole_e_Å": -0.62, "other_bonds_since_the_reactants": "Zr98–Cl122, Zr99–Cl123, O103–Ti121 and O105–Ti121 formed"}, {"state": "saddle 2", "is": "a saddle", "energy_eV": -1.86, "lengths_Å": {"H117–Cl122": 1.45, "Ti121–O114": 1.89, "O114–H117": 1.38, "Ti121–Cl122": 4.28}, "angles_deg": {"O114–H117–Cl122": 174, "Ti121–Cl122–H117": 17, "H117–O114–Ti121": 126, "Cl122–Ti121–O114": 31}, "imaginary_wavenumber_per_cm": 380, "bonded_neighbours_Å": {"O114": "Ti121 1.89, Zr97 2.21, Zr94 2.34", "H117": "Cl122 1.45", "Ti121": "O114 1.89, O105 1.93, O103 2.19, Cl124 2.21, Cl125 2.34, Cl123 2.44", "Cl122": "H117 1.45, Zr98 3.01"}, "bader_charges_e": {"O114": -1.23, "H117": 0.49, "Ti121": 2.19, "Cl122": -0.55}, "gap_eV": {"r²SCAN+rVV10": 3.3, "HSE06-D3(BJ)": 4.48}, "dipole_e_Å": -0.64, "other_bonds_since_the_reactants": "Zr98–Cl122, Zr99–Cl123, O103–Ti121 and O105–Ti121 formed"}, {"state": "the path's end", "is": "a minimum", "energy_eV": -1.89, "lengths_Å": {"H117–Cl122": 1.33, "Ti121–O114": 1.84, "O114–H117": 1.74, "Ti121–Cl122": 4.41}, "stiff_vibrations_per_cm": [2297], "bonded_neighbours_Å": {"O114": "Ti121 1.84, Zr97 2.18, Zr94 2.30", "H117": "Cl122 1.33", "Ti121": "O114 1.84, O105 1.93, O103 2.19, Cl124 2.21, Cl125 2.36, Cl123 2.46", "Cl122": "H117 1.33"}, "bader_charges_e": {"O114": -1.21, "H117": 0.42, "Ti121": 2.19, "Cl122": -0.43}, "gap_eV": {"r²SCAN+rVV10": 3.51, "HSE06-D3(BJ)": 4.65}, "dipole_e_Å": -0.63, "other_bonds_since_the_reactants": "Zr99–Cl123, O103–Ti121 and O105–Ti121 formed"}, {"state": "the surface after the step", "is": "a minimum", "lengths_Å": {"Ti121–O114": 1.81}, "bonded_neighbours_Å": {"O114": "Ti121 1.81, Zr97 2.13, Zr94 2.25", "Ti121": "O114 1.81, O105 1.93, O103 2.19, Cl124 2.22, Cl125 2.39, Cl123 2.47"}, "bader_charges_e": {"O114": -1.16, "Ti121": 2.19}, "gap_eV": {"r²SCAN+rVV10": 3.62, "HSE06-D3(BJ)": 4.77}, "band_edges_from_the_vacuum_eV": {"r²SCAN+rVV10": {"highest_filled": -8.03, "lowest_empty": -4.41}, "HSE06-D3(BJ)": {"highest_filled": -8.7, "lowest_empty": -3.93}}, "dipole_e_Å": -0.63, "other_bonds_since_the_reactants": "Zr94–Cl125, Zr99–Cl123, O103–Ti121 and O105–Ti121 formed"}, {"state": "the leaving gas", "is": "a molecule of HCl", "lengths_Å": {"H117–Cl122": 1.28}, "stiff_vibrations_per_cm": [2969], "bonded_neighbours_Å": {"H117": "Cl122 1.28", "Cl122": "H117 1.28"}, "bader_charges_e": {"H117": 0.28, "Cl122": -0.28}, "homo_lumo_gap_eV": {"r²SCAN+rVV10": 7.8, "HSE06-D3(BJ)": 8.31}}]}, "structures": {"about": "Positions in Å of the reacting groups and the atoms that hold them, with the vacuum along +z. The slab is periodic in its plane, so two bonded atoms may be printed a cell apart. The minima and saddles are r²SCAN+rVV10's.", "the path's start": "Zr94 1.73 2.75 15.56; Zr97 3.87 5.49 15.92; Zr98 3.84 0.22 15.85; Zr99 -1.35 5.49 15.90; O103 0.58 4.52 15.85; O105 2.19 6.45 16.83; O114 2.71 4.07 17.28; H117 3.15 3.39 17.81; Ti121 2.16 5.82 18.62; Cl122 4.56 6.13 18.45; Cl123 -0.22 5.79 18.47; Cl124 2.07 7.74 19.77; Cl125 2.26 4.27 20.22", "saddle 1": "Zr94 1.74 2.69 15.60; Zr97 3.87 5.42 15.79; Zr98 3.85 0.19 15.86; Zr99 -1.42 5.52 15.99; O103 0.60 4.51 16.22; O105 2.36 6.37 16.82; O114 2.92 3.93 17.06; H117 3.46 3.49 17.95; Ti121 1.72 5.07 18.18; Cl122 3.86 3.48 19.50; Cl123 -0.37 6.36 18.29; Cl124 2.39 6.40 19.82; Cl125 0.52 3.22 18.83", "saddle 2": "Zr94 1.71 2.68 15.56; Zr97 3.87 5.40 15.80; Zr98 3.86 0.24 15.92; Zr99 -1.43 5.53 16.00; O103 0.62 4.53 16.14; O105 2.37 6.36 16.86; O114 2.97 3.87 17.13; H117 3.79 2.95 17.73; Ti121 1.69 4.96 18.00; Cl122 4.72 1.95 18.24; Cl123 -0.30 6.33 18.35; Cl124 2.74 5.46 19.87; Cl125 0.52 3.04 18.62", "the path's end": "Zr94 1.72 2.69 15.59; Zr97 3.86 5.40 15.81; Zr98 3.86 0.22 15.89; Zr99 -1.44 5.54 16.00; O103 0.60 4.54 16.12; O105 2.36 6.39 16.86; O114 2.93 3.92 17.11; H117 3.93 2.78 17.96; Ti121 1.68 4.97 17.98; Cl122 4.82 1.91 18.42; Cl123 -0.33 6.33 18.35; Cl124 2.70 5.46 19.88; Cl125 0.50 3.02 18.57"}, "run_times": ["search for the step's paths with the learned potential PET-MAD and D3(BJ) (125 atoms): 5,120 s on 16 vCPUs (AMD EPYC).", "first guesses at the step's saddles with the learned potential PET-MAD and D3(BJ) (125 atoms): 380 s on 16 vCPUs (AMD EPYC).", "searches for saddles and their ends with a learned potential, and not DFT, 3 runs (125 atoms): 20 to 295 s each on one shared H100.", "turning groups about their bonds, with no energies: 3 s on 4 vCPUs (AMD EPYC).", "relaxations with a learned potential, and not DFT, 2 runs (123 to 125 atoms): 35 to 51 s each on one shared H100.", "checks of the proposed structures with the learned potential PET-MAD and D3(BJ), 2 runs (125 atoms): 61 to 309 s each on 8 vCPUs (AMD EPYC).", "r²SCAN+rVV10 relaxation in VASP, with the learned potential PET-MAD choosing the steps, 10 runs (120 to 125 atoms): 321 to 1,124 s each on 32 vCPUs (AMD EPYC, Intel Xeon).", "r²SCAN+rVV10 single point in VASP, after a rough start in RPBE, 15 runs (120 to 125 atoms): 282 to 1,738 s each on 32 vCPUs (AMD EPYC, Intel Xeon).", "r²SCAN+rVV10 relaxation of a molecule in VASP, with the learned potential PET-MAD choosing the steps, 2 runs (2 to 5 atoms): 73 to 191 s each on 8 vCPUs (AMD EPYC).", "r²SCAN+rVV10 single point of a molecule in VASP, after a rough start in RPBE, 2 runs (2 to 5 atoms): 85 to 210 s each on 8 vCPUs (AMD EPYC).", "r²SCAN+rVV10 search for saddles and their ends in VASP, with the learned potential PET-MAD choosing the steps, 3 runs (125 atoms): 11,227 to 18,409 s each on 32 vCPUs (AMD EPYC, Intel Xeon).", "search for the lowest product with the learned potential PET-MAD and D3(BJ) (125 atoms): 454 s on 16 vCPUs (AMD EPYC).", "relaxations with the learned potential PET-MAD and D3(BJ) (123 atoms): 229 s on 16 vCPUs (AMD EPYC).", "rev-vdW-DF2 single point in VASP, after a rough start in RPBE, 8 runs (120 to 125 atoms): 258 to 1,166 s each on 16 vCPUs (AMD EPYC, Intel Xeon).", "RPBE single point in VASP, after a rough start in RPBE, 8 runs (120 to 125 atoms): 198 to 956 s each on 16 vCPUs (AMD EPYC, Intel Xeon).", "HSE06-D3(BJ) single point in VASP, after a rough start in RPBE, 8 runs (120 to 125 atoms): 600 to 3,564 s each on 32 vCPUs (AMD EPYC, Intel Xeon).", "rev-vdW-DF2 single point of a molecule in VASP, after a rough start in RPBE, 2 runs (2 to 5 atoms): 34 to 841 s each on 8 vCPUs (AMD EPYC).", "RPBE single point of a molecule in VASP, after a rough start in RPBE, 2 runs (2 to 5 atoms): 18 to 155 s each on 8 vCPUs (AMD EPYC).", "HSE06-D3(BJ) single point of a molecule in VASP, after a rough start in RPBE, 2 runs (2 to 5 atoms): 29 to 67 s each on 8 vCPUs (AMD EPYC).", "r²SCAN+rVV10 force constants by finite differences in VASP, 7 runs (120 to 125 atoms): 2,505 to 8,471 s each on 32 vCPUs (AMD EPYC).", "r²SCAN+rVV10 force constants by finite differences in VASP, 2 runs (2 to 5 atoms): 281 to 1,065 s each on 8 vCPUs (AMD EPYC, Intel Xeon)."]}